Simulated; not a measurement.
{"formula": "BAs", "space_group": "F-43m", "property": "the optical frequencies, with the atoms that move in each", "method": {"name": "lattice dynamics at Γ, starting from the crystal as relaxed in r²SCAN-L", "program": "VASP 6.6.1", "run_in": "r²SCAN-L", "as_run": ["VASP calculated the vibrations at Γ from displacements in r²SCAN-L, for the relaxed crystal."], "in_general": "The harmonic frequencies at the zone centre of the primitive cell are calculated in the ground state's own method and magnetic order, for a metal or an insulator. They leave out the longitudinal shift, anharmonicity and the rest of the zone, so they can't show that a crystal is stable. Against 15 or more crystals' measurements, r²SCAN's and HSE06's highest frequency was typically 2 or 3% off, more if soft. Our DFT code gives the force constants, or VASP the forces on displaced atoms, from which our own scripts take them. The scripts impose the crystal's symmetry and the acoustic sum rule, and find the modes."}, "notes": ["VASP calculated the vibrations at Γ from displacements in r²SCAN-L, for the relaxed crystal."], "structure": {"cell": {"a": 4.8}, "sites": [["B", "4a", 0, 0, 0], ["As", "4c", 0.25, 0.25, 0.25]], "relaxed_in": "r²SCAN-L", "starting_structure": "a measured one from the Crystallography Open Database"}, "values": {"lowest_optical_vibration_at_Γ_in_cm⁻¹": 680, "highest_vibration_at_Γ_without_the_longitudinal_shift_in_cm⁻¹": 680}, "notes_on_the_results": {"notes": ["Optical vibrations at Γ in cm⁻¹: 680 (×3). Its kinetic energy is 87% B and 13% As. In a polar crystal these are the transverse frequencies.", "Each element's frequency in cm⁻¹, if one of its atoms moved in every primitive cell, all in step, with the other atoms held, as a root mean square over sites and directions: B 636 and As 242. That leaves out the forces between an atom and its own copies, the nearest 3.4 Å away, so an atom that moved alone could be far faster. The root mean square of all the frequencies at Γ, with the three acoustic ones as zero, is 481 cm⁻¹."]}, "run_times": {"this_calculation": ["VASP, r²SCAN-L forces in one displaced cell for Γ phonons, 4 runs (2 atoms, 7×7×7 k-mesh): 16 to 22 s each on 16 vCPUs, summing to 75 s."]}}